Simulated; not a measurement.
{"formula": "ThNBr", "space_group": "P4/nmm", "property": "spin–orbit splittings at the band edges", "method": {"name": "r²SCAN with spin–orbit coupling", "program": "dft", "known_error": "In our tests on 11 semiconductors with no atom heavier than tellurium, r²SCAN's split-off energies were typically 5% under the measured ones (in Carrier and Wei, arXiv:cond-mat/0403409), while its gaps are usually too narrow, and its spin splittings have had only one test against measurement (Sakano et al., arXiv:1205.3005)."}, "notes": ["The bands, and so the gap, were made self-consistent with spin–orbit coupling, with no atom moved.", "The crystal has an inversion, which with time reversal keeps every level twofold, so no band's spins are split.", "Coordinates of k are in the reciprocal axes of the conventional cell.", "The remaining notes are on the crystal's structure and ground state.", "The gap in r²SCAN+rVV10 is typically 20 to 30% too narrow, by our tests."], "caution": "The crystal's structure or ground state is in some doubt; see the notes after the results.", "values": {"r²SCAN_gap_without_the_coupling_eV": 2.89, "r²SCAN_gap_with_the_coupling_eV": 2.88, "valence_top_at": "near k = (0.29, 0.29, 0)", "conduction_bottom_at": "Γ", "valence_spin_splitting_meV": 0, "valence_spin_splitting_coefficient_α_eV_Å": 0, "conduction_spin_splitting_meV": 0, "conduction_spin_splitting_coefficient_α_eV_Å": 0}, "structure": {"origin_choice": 2, "cell": {"a": 4.093, "c": 7.585}, "sites": [["Th", "2c", 0.25, 0.25, 0.1514], ["N", "2a", 0.75, 0.25, 0], ["Br", "2c", 0.25, 0.25, 0.6334]], "relaxed_in": "r²SCAN+rVV10", "starting_structure": "a calculated one from the Materials Project"}, "ground_state": {"method": "r²SCAN+rVV10", "program": "dft", "energy_above_hull_meV_per_atom": 0, "magnetic_order": "none"}, "notes_on_the_results": {"notes": ["Without the coupling, neither edge is a threefold level that lies clear of the other bands, so no split-off energy is given.", "The remaining notes are on the crystal's structure and ground state.", "The crystal's strongest bonds, judged by their lengths, formed layers before its relaxation, and now form a three-dimensional network."]}, "run_times": {"this_property": ["r²SCAN single point, 2 runs (6 atoms): 5 s (64 k-points) and 7 s (294 k-points) on 4 vCPUs (AMD EPYC).", "r²SCAN single point with band energies, 2 runs (6 atoms, 64 k-points): 6 s (bands at 10 k-points) and 8 s (bands at 67 k-points) on 4 vCPUs (AMD EPYC).", "r²SCAN+SOC single point with band energies (6 atoms, 64 k-points, with a search for the band edges over many further k-points): 6 s on 16 vCPUs (AMD EPYC).", "Together these used 3.3 vCPU-minutes."]}}